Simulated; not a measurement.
{"formula": "MnZrTiSe4", "space_group": "Cm", "property": "orbital make-up of the electronic states", "method": {"name": "r²SCAN, with Löwdin's projections of the states", "program": "our DFT code", "known_error": "In our tests on 61 crystals, our DFT code and VASP agreed within 0.05 eV on a centre and 1 point on a share nine times in ten, but another choice of orbitals often changes a share by 10 to 60% of itself, and typically moves a centre by 0.1 eV, or by 0.3 for an early metal's d and 0.7 for a metal's p."}, "notes": ["Our DFT code projects the states on free atoms' orbitals, made orthogonal by Löwdin's method, and our own script averages over energy, so counts and shares are approximate.", "A shell's centre is the mean energy of the middle 80% of its filled states, over all its element's atoms, and its marks are the means around their 10% and 90% points. Its count includes its share of the bonds, so a formally empty shell has one too.", "Energies are from the Fermi level, and states are counted down to −12 eV, or −17 for Zr 4d, Ti 3d and Se 4p. A shell may have gaps between its marks, so its centre is a mean and needn't be a level. Weight in a distant band can pull a mark far out, and the centre too.", "Densities of states are of both spins, and are converged to about 5%, except beside narrow peaks and in dips. Those at the Fermi level are averaged over about 0.1 eV, so beside a steep edge they take in its tail.", "The rest of the states lies in shells that aren't named, such as most elements' outer s, or in no orbital, as between the atoms. Most metals' empty p shells aren't projected on, so their neighbours' counts and shares take in part of that weight.", "These states are calculated without spin–orbit coupling, which would split Se 4p.", "The remaining notes are on the crystal's structure and ground state.", "A non-collinear magnetic order, of which none was calculated, may be lower.", "Without a U, r²SCAN can turn an insulating sulfide or selenide with moments into a metal, as r²SCAN did GaV₄S₈ in our tests, though most such metals had no gap in HSE06 either.", "r²SCAN can give a metal moments that are too large, or that the real one lacks, and can choose the wrong order."], "caution": "The crystal's structure or ground state is in some doubt; see the notes after the results.", "values": {"filled_shells": {"Mn 3d": {"electrons_per_atom": 5.4, "centre_eV": -3.6, "lower_mark_eV": -5.0, "upper_mark_eV": -1.6}, "Zr 4d": {"electrons_per_atom": 2.8, "centre_eV": null, "lower_mark_eV": null, "upper_mark_eV": -0.6}, "Ti 3d": {"electrons_per_atom": 2.8, "centre_eV": -2.12, "lower_mark_eV": -6.1, "upper_mark_eV": -0.2}, "Se 4p": {"electrons_per_atom": 4.7, "centre_eV": -3.75, "lower_mark_eV": -5.5, "upper_mark_eV": -1.9}}, "states_at_the_fermi_level_per_eV_per_atom": 0.26, "mean_states_per_eV_per_atom_in_ranges_from_the_fermi_level": {"−1.5 to 0 eV": 0.31, "−0.3 to 0 eV": 0.36, "0 to 0.3 eV": 0.2, "0 to 1.5 eV": 0.6}, "shares_at_the_fermi_level_percent": {"Ti 3d": 62, "Zr 4d": 18, "Se 4p": 13, "Mn 3d": 4, "the rest": 3}, "states_at_the_fermi_level_per_eV_per_atom_of_its_element": {"Mn 3d": 0.07, "Zr 4d": 0.33, "Ti 3d": 1.13, "Se 4p": 0.061}}, "structure": {"cell": {"a": 14.024, "b": 3.741, "c": 6.51, "beta": 117.08}, "sites": [["Mn", "2a", 0, 0, 0], ["Zr", "2a", 0.257, 0, 0.2795], ["Ti", "2a", 0.7477, 0, 0.714], ["Se", "2a", 0.1196, 0, 0.4541], ["Se", "2a", 0.3675, 0, 0.0163], ["Se", "2a", 0.6325, 0, 0.9586], ["Se", "2a", 0.8879, 0, 0.5491]], "relaxed_in": "r²SCAN", "starting_structure": "a calculated one from the Open Quantum Materials Database"}, "ground_state": {"method": "r²SCAN", "program": "our DFT code", "energy_above_hull_meV_per_atom": 7, "magnetic_order": "ferrimagnetic", "kind_of_order_is_decided_in_this_method": false}, "notes_on_the_results": {"notes": ["Part of Zr 4d lies far down, among the s bands, which pull its lower mark down to −9.5 eV, and can pull its centre too, which comes out at −3.55 eV, so neither is given as a value.", "Within 1.5 eV of the Fermi level the density of states, per eV and atom and averaged over about 0.1 eV, is highest (1.22) at +1.45 eV. Within 1.5 eV of the Fermi level it is lowest (0.18) at +0.15 eV.", "The remaining notes are on the crystal's structure and ground state.", "The magnetic order is undecided, since the lowest states are too close to rank with confidence."]}, "run_times": {"this_property": ["Our DFT code, r²SCAN single point with density of states (7 atoms, 600 k-points, 3,888-point k-mesh for the density of states, spin-polarised): 3.4 min on 16 vCPUs (AMD EPYC)."]}}